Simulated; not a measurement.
{"series": "CCHCC* → CCHC* + C*, on the clean faces of conductors", "what_changes": "the face", "about": "These values are gathered from the members' own records, and the series may have further members that aren't given here. A pair of members is compared in the methods that have both. The methods disagree on it if two put it in opposite orders, each by more than any stated margin, and it's otherwise too close to tell if one is within that margin. Signs are counted likewise. A percentage is null where the mean size is within the margin. Agreement between methods doesn't show that they're right.", "quantities": [{"quantity": "the reaction's energy, in eV", "methods_and_checks": ["Plane-wave PAW DFT. rev-vdW-DF2 made the structures and vibrations, from starts that learned potentials proposed, and r²SCAN+rVV10, optB88-vdW and RPBE are single points on those structures. optB88-vdW is close kin to rev-vdW-DF2, so their agreement shows little, and RPBE has no dispersion, so it binds large fragments too weakly. A star marks what is adsorbed. Each fragment is alone in its cell on a clean face, where a film that grows is crowded and rough. Energies are electronic, with no zero-point energy unless they say so. Against 9 binding energies of H, O and small molecules on Ru, Rh and Ir, derived from measurements, the mean absolute error was 0.33 eV (29% of the mean size) in rev-vdW-DF2, 0.49 (43%) in r²SCAN+rVV10, 0.33 (29%) in optB88-vdW and 0.29 (25%) in RPBE. In rev-vdW-DF2, all of them were too strong. RPBE's error is mostly that of NH₃ and two alkanes, which it binds too weakly or not at all. In rev-vdW-DF2, 7 differences between them of over 0.2 eV (0.61 on average) were 25% off, and 100% had the right sign. So rev-vdW-DF2 missed our pass mark (0.2 eV and 25%, with differences under 50% off and 85% right in sign). Trends between faces are barely tested. No measured case had a halogen, a precursor or a large ligand, or was on Mo or a compound."], "members": [{"member": "HfSi(210)", "note": "C* moves an atom of the slab by 0.99 Å, so it doesn't simply lie on the face as that was cut.", "rev-vdW-DF2": 0.29, "r²SCAN+rVV10": 0.38, "optB88-vdW": 0.2, "RPBE": 0.38}, {"member": "Ir(211)", "rev-vdW-DF2": -0.36, "r²SCAN+rVV10": -0.5, "optB88-vdW": -0.38, "RPBE": -0.4}, {"member": "Rh(211)", "rev-vdW-DF2": -0.58, "r²SCAN+rVV10": -0.74, "optB88-vdW": -0.57, "RPBE": -0.64}], "agreement": {"margin": 0.05, "all methods but RPBE": {"on_each_member's_sign": {"agree": 3, "disagree": 0}, "on_each_pair's_order": {"agree": 3, "disagree": 0}}, "all methods": {"on_each_member's_sign": {"agree": 3, "disagree": 0}, "on_each_pair's_order": {"agree": 3, "disagree": 0}}, "r²SCAN+rVV10 against rev-vdW-DF2": {"on_each_member's_sign": {"agree": 3, "disagree": 0}, "on_each_pair's_order": {"agree": 3, "disagree": 0}, "mean_difference": -0.07, "mean_absolute_difference_as_percent_of_the_mean_size": 31.7, "mean_absolute_difference_in_changes_between_members_as_percent_of_their_mean_size": 28.7}, "optB88-vdW against rev-vdW-DF2": {"on_each_member's_sign": {"agree": 3, "disagree": 0}, "on_each_pair's_order": {"agree": 3, "disagree": 0}, "mean_difference": -0.0333, "mean_absolute_difference_as_percent_of_the_mean_size": 9.8, "mean_absolute_difference_in_changes_between_members_as_percent_of_their_mean_size": 11.5}, "RPBE against rev-vdW-DF2": {"on_each_member's_sign": {"agree": 3, "disagree": 0}, "on_each_pair's_order": {"agree": 3, "disagree": 0}, "mean_difference": -0.00333, "mean_absolute_difference_as_percent_of_the_mean_size": 15.4, "mean_absolute_difference_in_changes_between_members_as_percent_of_their_mean_size": 17.2}}}, {"quantity": "the barrier, as the rise from the reactants to the highest of them, the top and the products, in eV", "methods_and_checks": ["Plane-wave PAW DFT. rev-vdW-DF2 made the structures and vibrations, from starts that learned potentials proposed, and r²SCAN+rVV10, optB88-vdW and RPBE are single points on those structures. optB88-vdW is close kin to rev-vdW-DF2, so their agreement shows little, and RPBE has no dispersion, so it binds large fragments too weakly. A star marks what is adsorbed. Each fragment is alone in its cell on a clean face, where a film that grows is crowded and rough. Energies are electronic, with no zero-point energy unless they say so. Against 15 barriers of small molecules on Ru, Rh, Ir and NiAl, derived from measurements (three are those of functionals that match molecular beams, one of them RPBE), the mean absolute error was 0.41 eV (46% of the mean size) in rev-vdW-DF2, 0.50 (55%) in r²SCAN+rVV10, 0.35 (39%) in optB88-vdW and 0.16 (18%) in RPBE. On average rev-vdW-DF2 put the 7 from the gas 0.56 eV (77%) too low, the 5 splittings on the surface 0.29 eV (31%) too low and the 3 recombinations 0.28 eV (22%) too high. In rev-vdW-DF2, 29 differences between them of over 0.2 eV (0.87 on average) were 58% off, and 86% had the right sign. So rev-vdW-DF2 missed our pass mark (0.2 eV and 25%, with differences under 50% off and 85% right in sign). RPBE met it. Trends between faces are barely tested. No measured case had a halogen, a precursor or a large ligand, or was on Mo or a silicide."], "members": [{"member": "HfSi(210)", "note": "C* moves an atom of the slab by 0.99 Å, so it doesn't simply lie on the face as that was cut.", "rev-vdW-DF2": 1.27, "r²SCAN+rVV10": 1.33, "optB88-vdW": 1.26, "RPBE": 1.3}, {"member": "Ir(211)", "rev-vdW-DF2": 1.52, "r²SCAN+rVV10": 1.54, "optB88-vdW": 1.52, "RPBE": 1.48}, {"member": "Rh(211)", "rev-vdW-DF2": 0.91, "r²SCAN+rVV10": 0.92, "optB88-vdW": 0.94, "RPBE": 0.88}], "agreement": {"margin": 0.05, "all methods but RPBE": {"on_each_member's_sign": {"agree": 3, "disagree": 0}, "on_each_pair's_order": {"agree": 3, "disagree": 0}}, "all methods": {"on_each_member's_sign": {"agree": 3, "disagree": 0}, "on_each_pair's_order": {"agree": 3, "disagree": 0}}, "r²SCAN+rVV10 against rev-vdW-DF2": {"on_each_member's_sign": {"agree": 3, "disagree": 0}, "on_each_pair's_order": {"agree": 3, "disagree": 0}, "mean_difference": 0.03, "mean_absolute_difference_as_percent_of_the_mean_size": 2.4, "mean_absolute_difference_in_changes_between_members_as_percent_of_their_mean_size": 8.2}, "optB88-vdW against rev-vdW-DF2": {"on_each_member's_sign": {"agree": 3, "disagree": 0}, "on_each_pair's_order": {"agree": 3, "disagree": 0}, "mean_difference": 0.00667, "mean_absolute_difference_as_percent_of_the_mean_size": 1.1, "mean_absolute_difference_in_changes_between_members_as_percent_of_their_mean_size": 6.6}, "RPBE against rev-vdW-DF2": {"on_each_member's_sign": {"agree": 3, "disagree": 0}, "on_each_pair's_order": {"agree": 3, "disagree": 0}, "mean_difference": -0.0133, "mean_absolute_difference_as_percent_of_the_mean_size": 2.7, "mean_absolute_difference_in_changes_between_members_as_percent_of_their_mean_size": 11.5}}}]}